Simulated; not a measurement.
{"material": "amorphous Co₆₂B₃₃Ni₅", "nominal_atomic_percent": {"B": 33.0, "Co": 62.0, "Ni": 5.0}, "how_its_cells_were_made": "The learned potential PET-OMat-S 1.0 cooled 4 melts of about 100 atoms (starting temperature 2400 to 2700 K) at 65 to 73 K/ps, with its pressure corrected to DFT's, to 45% of their starting temperature, and then to 300 K in a few ps. VASP, in r²SCAN at one k-point, with collinear spin from a ferromagnetic start, then relaxed each glass's atoms and volume at 0 K. So fast a quench leaves more disorder than a real glass has, and the composition may really crystallise or unmix.", "cell": "Number 2 of 4. One cell's values scatter about the glass's.", "atoms_in_the_cell": {"B": 33, "Co": 63, "Ni": 5}, "structure": {"method": "A learned potential's quench, relaxed in r²SCAN by VASP.", "cubic_cell_side_angstrom": 9.678, "positions_angstrom": {"B": [[8.41, 1.64, 6.78], [0.83, 4.25, 3.73], [1.78, 2.87, 4.3], [3.0, 4.9, 6.52], [6.3, 7.35, 0.1], [6.71, 1.64, 7.38], [9.31, 0.53, 3.31], [3.39, 9.54, 2.08], [6.64, 3.6, 3.56], [4.57, 7.99, 2.57], [6.93, 9.49, 1.87], [3.91, 9.01, 8.45], [9.64, 6.79, 5.36], [0.42, 8.48, 6.14], [5.09, 0.14, 4.72], [2.52, 4.54, 8.89], [0.95, 1.21, 4.25], [8.21, 3.18, 2.17], [3.03, 7.65, 9.47], [9.58, 0.3, 0.04], [3.76, 1.05, 5.43], [5.99, 7.83, 6.6], [1.24, 3.39, 7.79], [2.0, 2.16, 1.29], [8.64, 6.14, 2.33], [6.47, 0.78, 0.48], [1.77, 3.84, 0.67], [3.88, 5.77, 9.19], [8.08, 5.3, 8.26], [5.39, 6.33, 3.04], [0.46, 6.6, 1.41], [3.55, 3.11, 4.19], [5.99, 3.62, 0.29]], "Co": [[6.7, 7.53, 2.08], [2.68, 2.54, 8.99], [6.75, 0.49, 5.78], [1.94, 0.23, 5.72], [2.54, 2.87, 6.25], [5.27, 0.2, 2.8], [6.39, 5.39, 4.52], [4.32, 8.89, 6.36], [0.85, 8.64, 3.99], [7.98, 8.05, 5.94], [6.09, 5.63, 6.84], [8.31, 6.42, 0.37], [0.91, 4.94, 6.37], [2.48, 3.71, 2.51], [3.27, 0.95, 7.55], [5.72, 7.84, 4.49], [4.21, 6.51, 5.87], [5.01, 2.11, 6.63], [8.0, 3.86, 0.21], [2.53, 4.83, 4.64], [0.32, 2.41, 0.18], [8.38, 1.07, 1.58], [8.92, 3.46, 7.62], [0.06, 2.85, 5.41], [0.47, 5.0, 8.93], [6.85, 5.03, 2.01], [1.9, 8.63, 7.7], [8.56, 4.47, 3.8], [8.27, 5.39, 6.17], [1.09, 0.39, 1.84], [4.59, 6.56, 1.18], [2.23, 7.92, 1.9], [0.72, 8.01, 9.63], [6.13, 9.48, 8.08], [3.36, 8.72, 4.09], [3.38, 6.47, 3.4], [7.94, 1.5, 8.86], [5.24, 1.95, 9.12], [7.74, 8.83, 0.15], [5.31, 2.1, 4.21], [6.6, 3.58, 7.93], [9.1, 8.24, 2.09], [7.11, 3.22, 5.67], [8.08, 6.87, 4.03], [0.02, 6.9, 7.52], [9.17, 0.44, 5.41], [8.97, 9.21, 7.79], [6.3, 2.44, 1.82], [7.33, 7.24, 8.02], [0.75, 1.4, 7.6], [2.44, 6.28, 7.9], [2.23, 5.85, 0.81], [0.35, 2.49, 2.8], [0.15, 4.6, 1.66], [2.87, 1.33, 3.56], [2.57, 0.12, 0.1], [6.04, 5.43, 9.25], [0.79, 6.25, 3.45], [4.08, 4.07, 0.66], [3.96, 1.76, 1.44], [7.59, 9.24, 3.73], [4.26, 4.17, 7.89], [4.83, 7.32, 8.31]], "Ni": [[4.68, 4.11, 5.52], [1.93, 7.15, 5.61], [7.83, 1.96, 3.83], [5.0, 8.98, 0.58], [4.73, 4.33, 3.02]]}}, "density": {"method": "The volume that VASP's r²SCAN gave after the learned potential's quench.", "known_error": "Against 31 measured amorphous metals it was 3% high on average, and its root-mean-square error in a change was 9%.", "g_per_cm3": 7.99}}